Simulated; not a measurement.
{"step": "Ge–H + H in a bond of the channel → bare Ge + H₂, in a cell of charge +1", "site": "a dangling bond on Ge, backed by two Si and one Ge", "place": "1.4 Å into the Si₀.₅Ge₀.₅ from interface 1, relaxed Si₀.₅Ge₀.₅(001) under SiO₂", "stack": "SiO₂ on relaxed Si₀.₅Ge₀.₅(001)", "series": ["H that takes the H off one passivated site (at H107, a dangling bond on Ge, backed by two Si and one Ge) in a stack of SiO₂ on relaxed Si₀.₅Ge₀.₅(001), by that H", "the step X–H + H in a bond of the channel → bare X + H₂, in a cell of charge +1 (X is the site's own atom), at the dangling bonds in a stack of SiO₂ on relaxed Si₀.₅Ge₀.₅(001)", "X–H + H in a bond of the channel → bare X + H₂, in a cell of charge +1 (X is the site's own atom), at the dangling bond that H107 leaves in a stack of SiO₂ on relaxed Si₀.₇₅Ge₀.₂₅(001), and in stacks of the same bonding, by the channel's share of Ge"], "model": "The clean cell has 212 atoms and is 11.1 × 11.1 Å in the plane. It repeats 18 Å of Si₀.₅Ge₀.₅ and 12 Å of amorphous SiO₂, with no vacuum. In the plane the Si₀.₅Ge₀.₅ has r²SCAN's lattice constant (a = 5.550 Å). The alloy is ordered, but its atoms that bond to the film's anions are all Si, and those that bear H are Ge. Its band edges are those of a 16-atom cell, which in r²SCAN lay within 0.06 eV (about 10% of the gap) of the mean of six random 64-atom ones. The film is one small, fully bonded network of about 2.2 g/cm³, which stands in for the glass. The channel's atoms with one, two and three bonds to O number 5, 2 and 1 at interface 1, and 4, 3 and 2 at interface 2. The cell is one of 48 networks that were annealed by switching bonds under a model of springs, with four H atoms on chosen sorts of site. The learned potential PET-MAD relaxed the lowest, and r²SCAN chose among eight for a low energy, a clean gap, a small field in the channel and a usual density. The cell was aged until 47 anneals and pushes with PET-MAD proposed nothing that r²SCAN put 0.01 eV lower. r²SCAN then relaxed its atoms and its period. A real interface has many local structures, and this is only one.", "method": "Plane-wave PAW DFT in our DFT code, with waves that fade out about a cutoff of 510 eV and end at 561, the one k-point (¼, ¼, ¼) and 0.01 eV of Gaussian smearing. A model of springs sketched routes for this step, with its possible partners and the sides from which they meet. A learned potential followed those, and proposed 3 routes. The meta-GGA r²SCAN took a single point at each one's top, and relaxed the ends of the lowest 2, with all atoms free in a fixed lattice. It ran a climbing-image nudged elastic band of five inner images on 2 of them, and the one with about the lowest top is given, with a preference for the named bonds and for low ends. The screened hybrid HSE06 then relaxed that route's ends and band again. The values in the double range-separated hybrid HISS are single points on HSE06's structures. A charge's periodic images are removed by this study's own solution of Komsa and Pasquarello's model for layered dielectrics. A band edge is the bulk's in the same functional, lined up by the potential in its layer. Every functional's start, top and end were solved with a search for lower electronic states. This is one step at one site of one model, and another mechanism can be lower. The energies have no vibrations, tunnelling or temperature.", "known_errors": "Against 10 measured activation energies of H₂'s reaction with dangling bonds and of the H's loss, with zero-point terms, HSE06 was 0.35 eV off on average (16% of their size). That missed our marks, but beat predicting no change between like cases. The others' mean misses were: HISS 0.36 eV (17%), r²SCAN 0.39 eV (18%). At the Si and Ge of a channel, its barriers counted from H₂ in the gas were on average 0.33 eV too low (21%), and its energies to free an H atom 0.48 eV too high (18%). Some of the measured barriers count from H₂ dissolved in the oxide, which could move that first error by 0.1 eV (6%) either way. Those are all in Si, SiGe, SiC or SiO₂, and no other material's, passivant's or step's energy was checked. This stack's HSE06 barrier for electrons from Si₀.₅Ge₀.₅ into amorphous SiO₂, as a mean over its interfaces, is 0.82 eV (27%) under one laboratory's measurement. In 162 cases drawn at random, a wider search from another seed found a top over 0.1 eV lower in r²SCAN for 11, by up to 1.05 eV (65% of its barrier). In 124 cases, VASP's r²SCAN barrier on the same structures differed by 0.01 eV on average (0.9%). A site alone was relaxed once from the clean stack's structure, with no search for lower forms. ", "conventions": "The reaction energy is the end's less the start's. Each is this route's own local minimum, with the reactants or the products side by side, and their lowest form can lie well under it. Atoms keep their numbers in the clean stack, but for added ones and the site's own H, which follow those, and z runs across the layers. Each near atom is given in one periodic image, so a bond may cross the cell's edge. An IAO charge is an atom's charge in our DFT code's intrinsic atomic orbitals. This thin cell's gap is wider than the bulk's, so it can hold a carrier on atoms that it would leave in a thick layer.", "bonds_in_HSE06": {"broken": ["Si92–H214", "Ge100–H213", "Ge100–H214"], "formed": ["Si92–Ge100", "H213–H214"]}, "barrier_eV": {"HSE06": 0.78, "HISS": 0.92, "r²SCAN": 0.75}, "reverse_barrier_eV": {"HSE06": 0.86, "HISS": 0.93, "r²SCAN": 0.85}, "reaction_energy_eV": {"HSE06": -0.08, "HISS": -0.01, "r²SCAN": -0.1}, "eV over the neutral dangling bond alone, H₂ in the gas and a hole at the valence edge of Si₀.₅Ge₀.₅": {"start": {"HSE06": 0.24, "HISS": 0.01, "r²SCAN": 0.45}, "top": {"HSE06": 1.02, "HISS": 0.94, "r²SCAN": 1.21}, "end": {"HSE06": 0.16, "HISS": 0.0, "r²SCAN": 0.35}}, "agreement_of_the_functionals": {"spread_of_the_barrier": "0.17 eV, or 22% of HSE06's barrier", "all_give_the_reaction_energy_one_sign": true}, "paths": {"HSE06": {"distance_along_it_angstrom": [0.0, 0.8, 1.17, 1.71, 2.68, 3.18, 3.55], "uncorrected_energy_eV": [0.0, 0.1, 0.25, 0.78, -0.04, -0.07, -0.07], "lengths_angstrom": {"Si92–Ge100": [2.89, 2.88, 2.71, 2.5, 2.37, 2.36, 2.36], "Si92–H214": [1.59, 1.57, 1.58, 1.91, 2.76, 2.95, 3.07], "Si99–H214": [3.45, 2.98, 2.77, 2.87, 3.19, 3.19, 3.11], "Ge100–H213": [1.52, 1.52, 1.53, 1.64, 2.23, 2.33, 2.45], "Ge100–H214": [1.7, 1.74, 1.77, 1.71, 2.1, 2.2, 2.41], "H213–H214": [2.29, 2.03, 1.8, 1.17, 0.76, 0.76, 0.75]}}, "r²SCAN": {"distance_along_it_angstrom": [0.0, 0.84, 1.7, 2.27, 2.83, 3.57, 4.16], "uncorrected_energy_eV": [0.0, 0.1, 0.75, 0.16, -0.02, -0.07, -0.08], "lengths_angstrom": {"Si92–Ge100": [2.89, 2.86, 2.48, 2.38, 2.36, 2.36, 2.36], "Si92–H214": [1.59, 1.57, 1.92, 2.46, 2.81, 3.08, 3.36], "Si99–H214": [3.44, 2.97, 2.86, 3.07, 3.18, 3.06, 3.04], "Ge100–H213": [1.52, 1.52, 1.65, 2.05, 2.3, 2.5, 2.69], "Ge100–H214": [1.69, 1.74, 1.72, 1.96, 2.15, 2.51, 2.92], "H213–H214": [2.3, 2.06, 1.16, 0.78, 0.76, 0.75, 0.74]}}}, "hydrogen's_vibrations_in_r²SCAN": {"moving_atoms_with_all_others_held": ["H213", "H214"], "harmonic_modes_per_cm": {"start": [360, 598, 729, 1101, 1765, 2147], "top": ["1250i", 458, 650, 821, 1471, 1753], "end": [189, 233, 310, 495, 501, 4353]}, "zero_point_energy_to_add_eV": {"barrier": {"H": -0.096, "D": -0.068}, "reverse_barrier": {"H": -0.058, "D": -0.041}, "reaction_energy": {"H": -0.038, "D": -0.027}}}, "rates": {"about": "Estimates as (kT/h) exp(−barrier/kT), with any zero-point term above, and with no entropy or tunnelling. They are for atoms that already lie as at that end, so the supply of a reactant isn't in them. A barrier under 0.15 eV has none, nor has a path with no top between its ends, or an end that is held or that lies over a dip. The isotope ratio is from the harmonic partition functions of the modes above. An error of 0.1 eV is a factor of 18 at 125 °C, and of 6 at 400 °C.", "forward at 125 °C": {"log10_per_second": {"HSE06": 4.3, "HISS": 2.5, "r²SCAN": 4.6}, "spread_in_decades": 2.1, "rate_over_that_with_D_for_every_moving_H": 2.5}, "forward at 400 °C": {"log10_per_second": {"HSE06": 8.0, "HISS": 7.0, "r²SCAN": 8.3}, "spread_in_decades": 1.3, "rate_over_that_with_D_for_every_moving_H": 1.8}, "reverse at 125 °C": {"log10_per_second": {"HSE06": 2.8, "HISS": 1.9, "r²SCAN": 2.9}, "spread_in_decades": 1.0, "rate_over_that_with_D_for_every_moving_H": 3.0}, "reverse at 400 °C": {"log10_per_second": {"HSE06": 7.1, "HISS": 6.6, "r²SCAN": 7.2}, "spread_in_decades": 0.6, "rate_over_that_with_D_for_every_moving_H": 2.4}}, "electrons_in_HSE06": {"gap of Si₀.₅Ge₀.₅, eV": 0.93, "start": {"iao_charges": {"H213": -0.02, "H214": -0.06, "Ge100": 0.23, "Si92": 0.14, "Si99": 0.58}}, "top": {"iao_charges": {"H213": 0.03, "H214": 0.13, "Ge100": 0.09, "Si92": -0.02, "Si99": 0.57}, "localised orbitals over the valence edge of Si₀.₅Ge₀.₅": [{"eV": 1.1, "spin": "both", "filling": 0.0, "largest_shares": {"H214": 0.07, "Ge100": 0.06, "Ge93": 0.04, "Si97": 0.04}}]}, "end": {"iao_charges": {"H213": 0.04, "H214": 0.02, "Ge100": 0.19, "Si92": -0.02, "Si99": 0.57}, "localised orbitals over the valence edge of Si₀.₅Ge₀.₅": [{"eV": 0.55, "spin": "both", "filling": 0.0, "largest_shares": {"Ge100": 0.32}}]}}, "ends_in_HSE06": {"start": [{"atom": "H213", "bonds_angstrom": {"Ge100": 1.523}}, {"atom": "H214", "bonds_angstrom": {"Si92": 1.586, "Ge100": 1.699}, "bond_angles_degrees": [123.4]}, {"atom": "Ge100", "bonds_angstrom": {"H213": 1.523, "H214": 1.699, "Si97": 2.431, "Ge93": 2.437}, "bond_angles_degrees": [90.4, 93.4, 108.9, 115.2, 120.4, 125.6]}, {"atom": "Si92", "bonds_angstrom": {"H214": 1.586, "Si83": 2.338, "Si99": 2.384, "Ge84": 2.414}, "bond_angles_degrees": [83.2, 102.1, 110.1, 112.1, 119.0, 129.4]}, {"atom": "Si99", "bonds_angstrom": {"O182": 1.651, "Si92": 2.384, "Si104": 2.397, "Ge91": 2.437}, "bond_angles_degrees": [97.7, 102.5, 106.3, 108.8, 118.2, 122.7]}], "end": [{"atom": "H213", "bonds_angstrom": {"H214": 0.754}}, {"atom": "H214", "bonds_angstrom": {"H213": 0.754}}, {"atom": "Ge100", "bonds_angstrom": {"Si92": 2.362, "Ge93": 2.425, "Si97": 2.442}, "bond_angles_degrees": [106.9, 115.8, 127.8]}, {"atom": "Si92", "bonds_angstrom": {"Si83": 2.361, "Ge100": 2.362, "Si99": 2.384, "Ge84": 2.398}, "bond_angles_degrees": [86.8, 98.8, 110.7, 111.2, 113.1, 127.4]}, {"atom": "Si99", "bonds_angstrom": {"O182": 1.659, "Si92": 2.384, "Si104": 2.396, "Ge91": 2.433}, "bond_angles_degrees": [101.2, 101.9, 107.2, 109.0, 117.2, 119.8]}]}, "near_atoms_in_HSE06_angstrom": {"start": {"H214": [0.47, 0.06, -1.18], "H213": [0.53, 0.85, 0.97], "Ge100": [0.5, 1.56, -0.38], "Si92": [-0.85, -0.59, -1.77], "Si99": [-2.58, -1.25, -0.27], "O182": [-2.35, -1.35, 1.36], "O201": [3.02, -0.54, 0.9], "O156": [1.74, 0.62, 2.91], "Si97": [-1.44, 3.02, -0.45], "O195": [-1.58, 2.89, 1.21], "Ge84": [0.72, -1.96, -2.99], "Si83": [-1.95, 0.94, -3.16], "Ge93": [2.45, 2.35, -1.61], "Si123": [3.19, 0.1, 2.39], "O183": [0.94, 3.58, 1.3], "O185": [0.54, -1.56, 3.7], "Si124": [0.96, -0.07, 4.16], "Si117": [-0.47, 3.66, 2.13], "Si104": [-4.29, 0.43, -0.45], "Si113": [-3.05, -2.34, 2.45], "O203": [-0.33, 0.76, 4.61], "O165": [-0.18, 3.13, 3.6], "Ge91": [-3.31, -3.24, -1.46], "Ge82": [0.91, 3.72, -2.99], "O154": [-4.66, 0.89, 1.09], "O158": [-2.48, -3.82, 2.11], "O209": [-4.65, -2.45, 2.24]}, "top, those over 0.1 Å from the start": {"H214": [0.0, 0.0, 0.0], "H213": [0.47, 0.77, 0.74], "Ge100": [0.41, 1.49, -0.74], "Si92": [-0.76, -0.51, -1.67]}, "end, those over 0.1 Å from the start": {"H214": [-0.43, 0.47, 1.18], "H213": [0.28, 0.6, 1.4], "Ge100": [0.31, 1.42, -0.91], "Si92": [-0.78, -0.53, -1.7]}}, "other_routes_in_r²SCAN": ["Its top lies 0.12 eV over the given one's."], "run_times": ["r²SCAN relaxation in our DFT code (212 atoms): 49 s on 16 vCPUs (AMD EPYC).", "r²SCAN single point with a search for lower states in our DFT code, 2 runs (211 to 212 atoms): 142 to 145 s each on 16 vCPUs (AMD EPYC).", "sketches of the reaction's routes from a model of springs: 5 s on 2 vCPUs (AMD EPYC).", "searches for saddles and their ends with a learned potential, and not DFT (213 atoms): 60 s on one shared H100.", "r²SCAN single point in our DFT code, 3 runs (213 atoms): 61 to 87 s each on 16 vCPUs (AMD EPYC 9755, Intel Xeon, Intel Xeon 6975P-C).", "r²SCAN relaxation of a reaction's end in our DFT code, 3 runs (211 to 213 atoms): 74 to 241 s each on 16 vCPUs (AMD EPYC, Intel Xeon).", "r²SCAN relaxation of a reaction's end in our DFT code, 2 runs (213 atoms): 10 to 11 s each on one H100.", "r²SCAN elastic band in our DFT code, 2 runs (213 atoms): 35 to 37 s each on one H100.", "r²SCAN single point with a search for lower states in our DFT code, 3 runs (213 atoms): 11 to 12 s each on one H100.", "HSE06 relaxation in our DFT code (212 atoms): 384 s on 16 vCPUs (AMD EPYC).", "HSE06 single point with a search for lower states in our DFT code, 4 runs (212 to 213 atoms): 34 to 36 s each on one H100.", "HSE06 relaxation of a reaction's end in our DFT code, 2 runs (213 atoms): 14 to 26 s each on one H100.", "HSE06 elastic band in our DFT code (213 atoms): 88 s on one H100.", "HSE06 relaxation of a reaction's end in our DFT code (211 atoms): 22 s on one H200.", "HSE06 single point with a search for lower states in our DFT code (211 atoms): 31 s on one H200.", "HISS single point with a search for lower states in our DFT code, 3 runs (213 atoms): 47 to 48 s each on one H100.", "HISS single point with a search for lower states in our DFT code, 2 runs (211 to 212 atoms): 48 to 56 s each on one H200.", "r²SCAN displacements of hydrogen in our DFT code, 3 runs (213 atoms): 435 to 563 s each on 16 vCPUs (AMD EPYC 9755, Intel Xeon 6975P-C)."]}